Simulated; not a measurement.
{"formula": "LiEu2IrO6", "space_group": "P2_1/c", "property": "band gap", "method": {"name": "HSE06, without phonons or spin–orbit coupling", "program": "dft", "known_error": "In our one test on a magnet of a 4d or 5d metal HSE06's gap was about 2 eV wider than the measured one, and in 44 magnetic insulators of 3d metals it missed by 0.7 eV on average."}, "notes": ["The least direct gap is taken within one spin.", "HSE06 with spin–orbit coupling isn't set up here for magnets.", "Spin–orbit coupling, which is left out, splits a partly filled f shell, and may change this gap markedly.", "Coordinates of k are in the reciprocal axes of the conventional cell.", "The remaining notes are on the crystal's structure and ground state.", "r²SCAN can make the volume of a compound of divalent Eu 5% too small. It also binds trivalent Eu too weakly, by about 0.6 eV for each Eu atom beyond its usual error, in our test against measurement.", "The magnetic orders were compared without spin–orbit coupling, which is strong on Ir, and can change which is lowest.", "r²SCAN can give a metal moments that are too large, or that the real one lacks, and can choose the wrong order."], "caution": "Some of these results are doubtful; see the notes after them.", "structure": {"cell": {"a": 5.421, "b": 5.679, "c": 9.337, "beta": 125}, "sites": [["Li", "2a", 0, 0, 0], ["Eu", "4e", 0.2361, 0.0618, 0.748], ["Ir", "2d", 0.5, 0, 0.5], ["O", "4e", 0.1583, 0.1848, 0.4557], ["O", "4e", 0.2704, 0.7095, 0.4518], ["O", "4e", 0.3463, 0.0263, 0.2557]], "relaxed_in": "r²SCAN", "starting_structure": "a measured one from the Crystallography Open Database"}, "values": {"band_gap_eV": 0.89, "gap_type": "indirect", "valence_top_at": "zone-boundary point k = (0.5, 0.5, 0)", "conduction_bottom_at": "zone-boundary point k = (0.5, 0.5, −0.5)", "least_direct_gap_eV": 0.93, "least_direct_gap_at": "zone-boundary point k = (0.5, 0.5, −0.5)", "band_gap_with_spin_orbit_eV": null}, "ground_state": {"method": "r²SCAN", "program": "dft", "energy_above_hull_meV_per_atom": 0, "band_gap_eV": 0.0, "band_gap_with_spin_orbit_eV": 0.0, "magnetic_order": "ferrimagnetic"}, "notes_on_the_results": {"notes": ["Both edges belong to the majority spin.", "HSE06 can hold up moments and open a false gap in a compound of a 4d or 5d metal that is really a metal, as many ruthenates and molybdates are.", "The structure was relaxed as a metal's, since r²SCAN leaves it no gap.", "The remaining notes are on the crystal's structure and ground state.", "Its Eu has a moment of about 6 μB, which marks it as trivalent, or nearly so. The real trivalent ion has no moment in its ground state, since its orbital moment, which is left out here, cancels its spin. r²SCAN also puts its one empty majority-spin 4f level at or just above the Fermi level, which closes any real gap or makes it far too narrow.", "r²SCAN puts europium's filled 4f states too high, which often closes a gap, and then makes its magnetic order unreliable. In that functional the crystal's electrons nearly fill whole bands, so the real one may well be a semiconductor."]}, "run_times": {"this_property": ["HSE06 single point with band energies, 2 runs (20 atoms, 64 k-points, spin-polarised): 3.3 min (bands at 8 k-points) and 4.1 min (bands at 5 k-points) on 16 vCPUs (AMD EPYC).", "PBEsol+U single point, 6 runs (20 atoms, 12 k-points, spin-polarised): 11 to 16 s each on 4 vCPUs (AMD EPYC), summing to 84 s.", "PBEsol+U search for the lowest filling of the orbitals (20 atoms, 12 k-points, spin-polarised, light settings): 4.8 min on 4 vCPUs (AMD EPYC).", "HSE06 single point with band energies (20 atoms, 64 k-points, bands at 8 k-points, spin-polarised): 23 min on 16 vCPUs (AMD EPYC).", "Together these used 8.5 vCPU-hours."]}}